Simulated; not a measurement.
{"title": "Selective deposition: ZrCl₄ [zirconium tetrachloride] on a layer of the inhibitor SiMe₃(NMe₂) [(dimethylamino)trimethylsilane] on bare W(110)", "layer": {"each_molecule_binds_by": "SiMe₃(NMe₂) → SiC₅H₁₄N* + ½ H₂", "molecules_in_the_full_cell": 3, "molecules_per_nm2": 2.0, "note": "The layer is taken as given here, whether or not it would form and last at a process's temperature."}, "notation": "A star marks what is bound to the surface, and an inhibitor's group is written as its formula in square brackets.", "series": [{"series": "Selective deposition: ZrCl₄ [zirconium tetrachloride] on a layer of SiMe₃(NMe₂) [(dimethylamino)trimethylsilane] on each surface", "what_changes": "the surface"}, {"series": "Selective deposition: each precursor on a layer of SiMe₃(NMe₂) [(dimethylamino)trimethylsilane] on bare W(110)", "what_changes": "the precursor"}, {"series": "Selective deposition: ZrCl₄ [zirconium tetrachloride] on a layer of each inhibitor on bare W(110)", "what_changes": "the inhibitor"}], "method": {"slab": "The slab was cut from the bulk crystal, with 4 atomic layers. The lowest 2 are held at the bulk's places. Its pattern was then repeated in a wider cell. Learned potentials proposed the layer's packing. For this record DFT relaxed all but the 42 held atoms of the slab's 147 (W₈₄Si₃C₁₅H₄₂N₃), in a periodic cell of 12.94 by 12.94 Å at 118° (1.48 nm²) that is 27.5 Å high. Those atoms and that height are the full layer's.", "dft": "Plane-wave PAW DFT, with a cutoff of 510 eV (around which the plane waves fade out), a 2×2 mesh of k-points shifted from Γ by 0.5 and 0.5 of a step, Gaussian smearing of 0.2 eV and a dipole correction. Each gas is one molecule in a box, at the same cutoff. Structures were converged on r²SCAN+rVV10's own forces, to 0.05 eV/Å, or at worst 0.1, unless a doubt says otherwise, by our optimiser, in which a learned potential only chooses the next point. Each energy is then a single point with a search for lower electronic states, magnetic ones included. The values in optB88-vdW and rev-vdW-DF2 are such single points on r²SCAN+rVV10's structures, and not those methods' own minima or saddles.", "search": "The structures were proposed by the potential PET-MAD (PET-MAD-S 1.6, learned from r²SCAN without spin), with D3(BJ) added. For binding, the whole precursor was dropped on the layer from up to 32 starts, and the lowest were briefly annealed with the layer. A reaction's own start counts as bound too, unless the potential's way in to it has a hump that would hinder it. A lower start behind such a hump is noted, or listed as a reaction if it binds by over 1.8 eV. Each search's energies count from the lowest, in DFT, of a few forms of the layer alone, among them any lower one that it had itself made. These reactions were searched, unless a note says otherwise: the sort that is fastest on the clean face and up to two others, at the roomiest places that the layer leaves, and the likeliest of a few sorts of attack on the inhibitor. For each, the precursor was lowered into the layer from up to 32 starts, held with its bonds half made, and annealed. The lowest structures were climbed to saddles, or scanned along those bonds. Where the top was low, the precursor was also drawn back out by stages, to look for a higher point on its way in. DFT then converged the best path's top and its products, but didn't follow the path between them. A saddle has a negative curvature in DFT along the reacting bonds, and may have soft unstable motions besides. Where none was reached, the top is a structure that springs held, without the springs' energy, which can lie above or below the true saddle. Where the way in has a top too, the values are for the one whose free energy at 500 K is estimated to be higher, and each rate takes whichever is higher by its own method and temperature. A second learned potential also annealed some of the best structures, and its structure is used where DFT found that clearly lower. A lower pose or path, or another reaction altogether, may exist.", "states": "All of these are r²SCAN+rVV10's, unless a key names another method. An atom's number is its place in the cell, and a bonded neighbour is any atom within about 1.3 times the sum of the covalent radii, which at a saddle can be a mere contact. Energies count from the surface before the step, with any arriving gas far away. The dipole is the whole cell's, and is positive where its positive end is on top. The room above a site is the mean distance to the inhibitors' nearest heavy atom from points 1.5, 3 and 4.5 Å above it, each counted up to 6 Å. Positions are those of the precursor and the atoms that hold it, with the vacuum along +z.", "rates": "Rates are by transition-state theory, from each named method's energies on r²SCAN+rVV10's structures, with a value for each temperature. The spread is the range of the methods' logarithms. rev-vdW-DF2 and optB88-vdW are close kin, so their agreement shows little. Gases are ideal, with their translation, rigid rotation, symmetry number and spin. Vibrations from the clean face are r²SCAN+rVV10's harmonic ones for the same sort of state without the inhibitor, so they leave out any entropy that crowding takes. Estimated vibrations come from a rule of ours, which turns a gas's rigid motions into soft vibrations and is fitted to calculated ones, so their prefactors are only typical ones. On 919 calculated states, most of them outside that fit, it misses the free energy's thermal part by 12% on average (about 13-fold in a rate at 280 °C), and by far more with bulky ligands, so it's shifted to match a like calculated state where there is one. Every site is taken to cover 0.2 nm², to match the calculated one, to ignore its neighbours and to trap each molecule that strikes it while it's empty. Desorption follows from that by detailed balance. “At once” marks a constant over kT/h, about 10¹³ s⁻¹, where this theory fails and no spread is given. A reaction's rate is how fast an unreacted site is converted for good, if that were its only reaction. A product can fall back until its by-product leaves, or until a further step uses it up, which is assumed to take a second. Only the time that a site spends unreacted is counted, so a rate can exceed that step's. The rate includes the wait for a molecule, so it can't exceed the collisions, and methods that all reach that limit may still differ on the barrier. Tunnelling, other conformers and a weakly bound molecule's free gliding are left out, so the spread isn't the whole error. These are single steps on an ideal face, and not rates of growth."}, "known_errors": ["This method's transition states missed our check against measurements: r²SCAN+rVV10 put 18 of 19, mostly of small molecules on silicon and metals, lower against the gas than experiments do, and was off by 0.38 eV on average (76% of their mean size, or 3.7 decades in a rate at 250 °C), and rev-vdW-DF2 by 0.30 eV (59%). A second check judged r²SCAN+rVV10's mean errors by pass marks that we fixed beforehand. Its measurements are mostly of small molecules, and its desorptions mostly of weakly bound ones, near 200 K. The 55 free-energy barriers to desorption from metals were 22% off, mostly too high, which passes, but is no better than guessing one value for all (rev-vdW-DF2 was 30% off, mostly too low, and misses). Without Au and Ag r²SCAN+rVV10's error is 32%, which would miss. The 31 on bare oxides and graphite were 18% off, which passes (rev-vdW-DF2 was 29% off, and misses). The 20 prefactors of desorption were 1.5 decades off, mostly too high, which only just passes, but is no better than guessing one value for all. The 16 free-energy barriers to a first reaction on metals were 26% off, mostly too low, which misses (rev-vdW-DF2 was 26% off, mostly too low, and misses). The 14 free-energy barriers to a layer's decomposition on metals were 51% off, mostly too high, which misses, and is no better than guessing one value for all (rev-vdW-DF2 was 50% off, and misses). The worst was four times too high, in a perfect layer that left its fragments no free site, and 3 more layers gave no value. The 10 chances that a precursor reacts at a collision were 4.2 decades off, too high in 8, which misses, and is no better than guessing one value for all (rev-vdW-DF2 was 4.0 decades off, too high in 8, and misses). About half of those references are our estimates from the dose that saturates a face, whereas the calculation is for its best site. The 12 chances that H₂ or CH₄ reacts at a collision with a metal were 1.6 decades off, too high in 12, which passes (rev-vdW-DF2 was 1.0 decades off, too high in 10, and passes). The 43 full layers' densities were 27% off, which misses. On metals the outcome was right for 42 of 43 molecules that react on heating, and 18 of 27 that leave whole, which misses. Another 5 of its slowest cases hadn't ended. No rate was checked for a precursor of Mo, Ru or Hf, on a native oxide, or for any precursor on a layer.", "The layer is one packing in a small periodic cell, on an ideal slab, and a missing molecule repeats in every cell. A real layer has a range of gaps, and boundaries and dirt, and can spread aside to make room. A co-reactant can also change it, as by hydrolysing a silane's remaining ligands. So these numbers don't say whether a real film grows. No barrier in a layer has been checked against a measurement.", "Forty cases on layers were searched again, from another seed and with twice the effort. In r²SCAN+rVV10, 76 bound states moved by 0.06 eV on average (5% of the binding), and three were lower by 0.2 to 0.9 eV. 126 reactions' tops moved by 0.15 eV (13% of their mean distance from the gas's level): 12 were lower by 0.2 to 1.3 eV, and 14 higher by 0.2 to 1.0. So the fastest rate at 250 °C moved over a hundredfold on 17 of 75 faces. Both searches share their potentials and their rules for sites, and can miss the same path.", "Outside the rates, energies are electronic ones, extrapolated to no smearing, with no zero-point, thermal or entropy terms and no spin–orbit coupling. They hold for this slab and coverage, and the slab's size wasn't varied for this case.", "These are calculated steps on ideal slabs, and no forecast of whether or where a film grows, even where the methods agree. A rule that we built on such steps called 22 of 50 published cases of selective deposition rightly (44%), where always saying “no selectivity” gets 25."], "on_the_full_layer": {"the_layer_alone": {"room_above_the_roomiest_site_Å": 2.4, "work_function_eV": 2.84, "dipole_e_Å": 1.8}, "binding": {"doubts": ["Some of these results are doubtful; see the notes after them."], "value": {"quantity": "adsorption energy of the whole precursor, which is negative where it binds", "eV": {"r²SCAN+rVV10": -1.77, "optB88-vdW": -1.54, "rev-vdW-DF2": -1.46}, "agreement": "The slab's 3 methods with dispersion agree on the sign, and span 0.31 eV, or 18% of r²SCAN+rVV10's value."}, "held_by": "bonding of its Zr to the face's W and bonding of its Cl to the face's W", "shortest_distances_Å": {"its Cl to the face's W": 2.54, "its Zr to the face's W": 2.64}, "height_of_its_Zr_above_the_undisturbed_layer's_highest_heavy_atom_Å": -2.5, "bader_charge_of_the_bound_molecule_e": -1.06, "notes_on_the_results": {"doubts": ["The search moved inhibitors by up to 2.6 Å across the face, and the energies include that. No barrier to those moves was calculated, so the layer may block more than this shows."]}}, "reactions": [{"sort": "scission of its Zr–Cl bond", "equation": "ZrCl₄ → ZrCl₃* + Cl*", "outcome": "DFT converged a saddle.", "doubts": ["Its way in between the inhibitors wasn't followed all the way from the gas, and may have a higher point.", "Some of these results are doubtful; see the notes after them."], "values": [{"quantity": "energy of the saddle, from the layer and the gas apart", "eV": {"r²SCAN+rVV10": -1.53, "optB88-vdW": -1.32, "rev-vdW-DF2": -1.23}, "agreement": "The slab's 3 methods with dispersion agree on the sign, and span 0.30 eV, or 20% of r²SCAN+rVV10's value."}, {"quantity": "barrier, from the bound precursor to the saddle", "eV": {"r²SCAN+rVV10": 0.24, "optB88-vdW": 0.22, "rev-vdW-DF2": 0.23}, "agreement": "The slab's 3 methods with dispersion span 0.02 eV, or 8% of r²SCAN+rVV10's value."}, {"quantity": "reaction energy with all the products on the surface, from the layer and the gas apart", "eV": {"r²SCAN+rVV10": -2.24, "optB88-vdW": -2.09, "rev-vdW-DF2": -1.95}, "agreement": "The slab's 3 methods with dispersion agree on the sign, and span 0.29 eV, or 13% of r²SCAN+rVV10's value."}], "states": [{"state": "the reaction's top", "energy_eV": -1.53, "lengths_Å": {"Zr148–Cl150": 3.3, "Zr148–W65": 3.69, "Cl150–W64": 2.57}, "height_of_its_Zr_above_the_undisturbed_layer's_highest_heavy_atom_Å": -2.4, "bonded_neighbours_Å": {"W64": "Cl150 2.57, 10 W at 2.69 to 3.19", "W65": "Cl150 2.49, 10 W at 2.63 to 3.20", "Zr148": "Cl149 2.44, Cl152 2.47, Cl151 2.57, W69 2.69, W70 2.97, W74 3.37", "Cl150": "W65 2.49, W64 2.57, W82 2.95"}, "bader_charges_e": {"W64": 0.14, "W65": 0.16, "Zr148": 1.73, "Cl150": -0.69}, "work_function_eV": 3.45, "dipole_e_Å": 1.31}, {"state": "the products on the surface", "energy_eV": -2.24, "lengths_Å": {"Zr148–Cl150": 4.44, "Zr148–W65": 4.84, "Cl150–W64": 2.53}, "height_of_its_Zr_above_the_undisturbed_layer's_highest_heavy_atom_Å": -2.4, "bonded_neighbours_Å": {"W64": "Cl150 2.53, 10 W at 2.69 to 3.27", "W65": "Cl150 2.46, 10 W at 2.66 to 3.20", "Zr148": "Cl149 2.42, Cl152 2.45, Cl151 2.46, W69 2.70, W74 3.14, W73 3.17, W68 3.52", "Cl150": "W65 2.46, W64 2.53, W82 2.63"}, "bader_charges_e": {"W64": 0.11, "W65": 0.14, "Zr148": 1.75, "Cl150": -0.66}, "work_function_eV": 3.45, "dipole_e_Å": 1.31}], "positions_Å": {"the reaction's top": "W64 2.31 3.79 12.65; W65 2.18 6.60 12.69; W69 4.85 4.86 12.56; W70 4.59 7.65 12.67; W74 7.35 5.97 12.70; W79 7.15 8.77 12.66; W82 -0.41 5.45 12.67; Zr148 4.93 5.90 15.04; Cl149 4.14 5.05 17.19; Cl150 1.72 5.21 14.71; Cl151 5.75 8.33 14.89; Cl152 7.36 5.49 15.20"}, "notes_on_the_results": {"doubts": ["Its saddle wasn't followed down to the reactants and the products.", "The search moved inhibitors by up to 3.0 Å across the face, and the energies include that. No barrier to those moves was calculated, so the layer may block more than this shows."]}}], "not_searched": ["No further reaction was searched, since in the learned potential the precursor reacts freely with the face itself."], "rates": {"celsius": [150, 250, 350], "gas_pressure_Pa": 10, "log10_collisions_with_a_site_per_second": [4.2, 4.2, 4.1], "the_whole_molecule": {"vibrations": "estimated", "entropy_of_adsorption_J_per_mol_K_at_250_C_and_1_bar": -186, "desorption": {"log10_prefactor_per_second_at_250_C": 17.7, "arrhenius_activation_energy_eV_at_250_C": {"r²SCAN+rVV10": 1.66, "rev-vdW-DF2": 1.36, "optB88-vdW": 1.43}, "log10_rate_constant_per_second": {"r²SCAN+rVV10": [-2.2, 1.6, 4.2], "rev-vdW-DF2": [1.5, 4.6, 6.7], "optB88-vdW": [0.6, 3.9, 6.1], "spread": [3.7, 3.0, 2.5]}}, "log10_share_of_sites_taken_if_it_did_not_react": {"r²SCAN+rVV10": [0.0, 0.0, -0.3], "rev-vdW-DF2": [0.0, -0.5, -2.5], "optB88-vdW": [0.0, -0.2, -1.9], "spread": [0.0, 0.5, 2.2]}}, "reactions": [{"equation": "ZrCl₄ → ZrCl₃* + Cl*", "note": "By r²SCAN+rVV10 at 350 °C its product mostly falls back, so its rate rests on the assumed further step, and would be higher if that is quicker.", "vibrations": "from the clean face and estimated", "over_its_transition_state_from_the_bound_molecule": {"log10_prefactor_per_second_at_250_C": 13.1, "arrhenius_activation_energy_eV_at_250_C": {"r²SCAN+rVV10": 0.28, "rev-vdW-DF2": 0.28, "optB88-vdW": 0.27}, "log10_rate_constant_per_second": {"r²SCAN+rVV10": [9.7, 10.4, 10.8], "rev-vdW-DF2": [9.8, 10.4, 10.9], "optB88-vdW": [9.9, 10.5, 10.9], "spread": [0.2, 0.1, 0.1]}}, "log10_reverse_rate_constant_per_second": {"r²SCAN+rVV10": [4.1, 5.8, 7.0], "rev-vdW-DF2": [4.1, 5.8, 7.0], "optB88-vdW": [3.3, 5.2, 6.5], "spread": [0.8, 0.6, 0.5]}, "log10_rate_of_first_reaching_its_product_per_site_per_second": {"r²SCAN+rVV10": [4.2, 4.2, 4.1], "rev-vdW-DF2": [4.2, 4.2, 4.1], "optB88-vdW": [4.2, 4.2, 4.1], "spread": [0.0, 0.0, 0.0]}, "log10_rate_per_site_per_second": {"r²SCAN+rVV10": [4.2, 4.0, 3.4], "rev-vdW-DF2": [4.2, 3.8, 1.4], "optB88-vdW": [4.2, 4.1, 2.5], "spread": [0.0, 0.3, 2.0]}}]}}, "on_the_layer_with_one_molecule_missing": {"the_layer_alone": {"room_above_the_roomiest_site_Å": 4.3, "work_function_eV": 3.26, "dipole_e_Å": 1.46}, "binding": {"value": {"quantity": "adsorption energy of the whole precursor, which is negative where it binds", "eV": {"r²SCAN+rVV10": -3.92, "optB88-vdW": -3.62, "rev-vdW-DF2": -3.55}, "agreement": "The slab's 3 methods with dispersion agree on the sign, and span 0.37 eV, or 9% of r²SCAN+rVV10's value."}, "held_by": "bonding of its Zr to the face's W and bonding of its Cl to the face's W", "shortest_distances_Å": {"its Cl to the face's W": 2.52, "its Zr to the face's W": 2.74}, "height_of_its_Zr_above_the_undisturbed_layer's_highest_heavy_atom_Å": -2.4, "bader_charge_of_the_bound_molecule_e": -0.93}, "reactions": [{"sort": "scission of its Zr–Cl bond", "equation": "ZrCl₄ → ZrCl₃* + Cl*", "outcome": "DFT converged a saddle, which in the learned potential leads from the whole precursor to the products. On the way in between the inhibitors, the potential found no hump that lay above both its own top of the reaction and a level 1.1 eV under the gas.", "values": [{"quantity": "energy of the saddle, from the layer and the gas apart", "eV": {"r²SCAN+rVV10": -3.56, "optB88-vdW": -3.25, "rev-vdW-DF2": -3.2}, "agreement": "The slab's 3 methods with dispersion agree on the sign, and span 0.36 eV, or 10% of r²SCAN+rVV10's value."}, {"quantity": "barrier, from the bound precursor to the saddle", "eV": {"r²SCAN+rVV10": 0.36, "optB88-vdW": 0.36, "rev-vdW-DF2": 0.35}, "agreement": "The slab's 3 methods with dispersion span 0.01 eV, or 3% of r²SCAN+rVV10's value."}, {"quantity": "reaction energy with all the products on the surface, from the layer and the gas apart", "eV": {"r²SCAN+rVV10": -3.56, "optB88-vdW": -3.25, "rev-vdW-DF2": -3.21}, "agreement": "The slab's 3 methods with dispersion agree on the sign, and span 0.35 eV, or 10% of r²SCAN+rVV10's value."}], "states": [{"state": "the reaction's top", "energy_eV": -3.56, "lengths_Å": {"Zr127–Cl129": 3.2, "Cl129–W64": 2.51}, "height_of_its_Zr_above_the_undisturbed_layer's_highest_heavy_atom_Å": -2.4, "bonded_neighbours_Å": {"W64": "Cl129 2.51, 10 W at 2.69 to 3.25, Zr127 3.16", "Zr127": "Cl131 2.40, Cl130 2.49, Cl128 2.52, W84 2.76, W81 3.08, W64 3.16, W80 3.28", "Cl129": "W64 2.51, W65 2.72"}, "bader_charges_e": {"W64": 0.1, "Zr127": 1.79, "Cl129": -0.68}, "work_function_eV": 3.66, "dipole_e_Å": 1.14}, {"state": "the products on the surface", "energy_eV": -3.56, "lengths_Å": {"Zr127–Cl129": 3.39, "Cl129–W64": 2.53}, "height_of_its_Zr_above_the_undisturbed_layer's_highest_heavy_atom_Å": -2.4, "bonded_neighbours_Å": {"W64": "Cl129 2.53, 10 W at 2.69 to 3.25, Zr127 3.20", "Zr127": "Cl131 2.40, Cl130 2.48, Cl128 2.50, W84 2.75, W81 3.09, W64 3.20, W80 3.25", "Cl129": "W64 2.53, W65 2.60"}, "bader_charges_e": {"W64": 0.09, "Zr127": 1.79, "Cl129": -0.67}, "work_function_eV": 3.64, "dipole_e_Å": 1.15}], "positions_Å": {"the reaction's top": "W64 2.32 3.77 12.68; W65 2.15 6.53 12.68; W80 0.06 0.02 12.77; W81 -0.26 2.76 12.71; W84 2.55 1.09 12.63; Zr127 1.52 1.86 15.06; Cl128 0.05 -0.17 15.35; Cl129 2.36 4.95 14.89; Cl130 -0.57 3.21 15.22; Cl131 3.22 1.74 16.75"}}], "not_searched": ["No further reaction was searched, since in the learned potential the precursor reacts freely with the face itself."], "note_on_the_rates": "The bound precursor hardly leaves at these temperatures, so its metal is taken up however slowly it then reacts.", "rates": {"celsius": [150, 250, 350], "gas_pressure_Pa": 10, "log10_collisions_with_a_site_per_second": [4.2, 4.2, 4.1], "the_whole_molecule": {"vibrations": "estimated", "entropy_of_adsorption_J_per_mol_K_at_250_C_and_1_bar": -186, "desorption": {"log10_prefactor_per_second_at_250_C": 17.7, "arrhenius_activation_energy_eV_at_250_C": {"r²SCAN+rVV10": 3.81, "rev-vdW-DF2": 3.45, "optB88-vdW": 3.51}, "log10_rate_constant_per_second": {"r²SCAN+rVV10": [-27.7, -19.0, -13.2], "rev-vdW-DF2": [-23.4, -15.5, -10.2], "optB88-vdW": [-24.2, -16.2, -10.8], "spread": [4.3, 3.5, 3.0]}}, "log10_share_of_sites_taken_if_it_did_not_react": {"r²SCAN+rVV10": [0.0, 0.0, 0.0], "rev-vdW-DF2": [0.0, 0.0, 0.0], "optB88-vdW": [0.0, 0.0, 0.0], "spread": [0.0, 0.0, 0.0]}}, "reactions": [{"equation": "ZrCl₄ → ZrCl₃* + Cl*", "note": "By r²SCAN+rVV10 at 150 °C its product mostly falls back, so its rate rests on the assumed further step, and would be higher if that is quicker, as when its parts move apart on the metal or one of them desorbs.", "vibrations": "from the clean face and estimated", "over_its_transition_state_from_the_bound_molecule": {"log10_prefactor_per_second_at_250_C": 13.1, "arrhenius_activation_energy_eV_at_250_C": {"r²SCAN+rVV10": 0.41, "rev-vdW-DF2": 0.39, "optB88-vdW": 0.41}, "log10_rate_constant_per_second": {"r²SCAN+rVV10": [8.3, 9.2, 9.8], "rev-vdW-DF2": [8.4, 9.3, 9.9], "optB88-vdW": [8.2, 9.1, 9.8], "spread": [0.2, 0.2, 0.1]}}, "log10_reverse_rate_constant_per_second": {"r²SCAN+rVV10": [12.6, 12.7, 12.7], "rev-vdW-DF2": [12.5, 12.6, 12.7], "optB88-vdW": [12.6, 12.6, 12.7], "spread": [0.1, 0.1, 0.0]}, "log10_rate_of_first_reaching_its_product_per_site_per_second": {"r²SCAN+rVV10": [4.2, 4.2, 4.1], "rev-vdW-DF2": [4.2, 4.2, 4.1], "optB88-vdW": [4.2, 4.2, 4.1], "spread": [0.0, 0.0, 0.0]}, "log10_rate_per_site_per_second": {"r²SCAN+rVV10": [-4.3, -3.5, -2.9], "rev-vdW-DF2": [-4.1, -3.3, -2.8], "optB88-vdW": [-4.3, -3.5, -2.9], "spread": [0.2, 0.2, 0.1]}}]}}, "run_times": ["annealing of the layer with the learned potential PET-MAD and D3(BJ), 2 runs (126 to 147 atoms): 424 to 437 s each on 16 vCPUs (AMD EPYC).", "search for the precursor's poses on the layer with the learned potential PET-MAD and D3(BJ), 2 runs (131 to 152 atoms): 453 to 580 s each on 16 vCPUs (Intel Xeon).", "search for the precursor's reaction in the layer with the learned potential PET-MAD and D3(BJ), 2 runs (131 to 152 atoms): 1,865 to 2,670 s each on 16 vCPUs (AMD EPYC).", "r²SCAN+rVV10 relaxation of a molecule in the DFT code, with the learned potential PET-MAD choosing the steps (5 atoms): 29 s on 8 vCPUs (Intel Xeon).", "r²SCAN+rVV10 single point of a molecule in the DFT code, with a search for lower electronic states (5 atoms): 78 s on 8 vCPUs (Intel Xeon).", "r²SCAN+rVV10 relaxation, with the learned potential PET-MAD choosing the steps, 13 runs (126 to 152 atoms): 56 to 1,777 s each on 16 vCPUs (AMD EPYC, Intel Xeon).", "anneals by molecular dynamics, and relaxations with a learned potential, and not DFT, 5 runs (131 to 152 atoms): 101 to 165 s each on one shared H100.", "r²SCAN+rVV10 single point, with a search for lower electronic states, 8 runs (126 to 152 atoms): 612 to 1,901 s each on 16 vCPUs (AMD EPYC, Intel Xeon).", "r²SCAN+rVV10 search for a saddle in the DFT code, with the learned potential PET-MAD choosing the steps, 3 runs (131 to 152 atoms): 323 to 674 s each on 16 vCPUs (AMD EPYC, Intel Xeon).", "rev-vdW-DF2 single point, with a search for lower electronic states, 8 runs (126 to 152 atoms): 476 to 1,801 s each on 16 vCPUs (AMD EPYC, Intel Xeon).", "optB88-vdW single point, with a search for lower electronic states, 8 runs (126 to 152 atoms): 436 to 607 s each on 16 vCPUs (AMD EPYC, Intel Xeon).", "rev-vdW-DF2 single point of a molecule in the DFT code, with a search for lower electronic states (5 atoms): 18 s on 8 vCPUs (AMD EPYC).", "optB88-vdW single point of a molecule in the DFT code, with a search for lower electronic states (5 atoms): 18 s on 8 vCPUs (AMD EPYC)."]}